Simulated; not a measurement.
{"formula": "Ag2HgSnTe3S", "space_group": "Cm", "property": "point defect", "of": {"defect": "Te vacancy", "site": ["Te", "2a", 0.6351, 0, 0.1879]}, "method": {"name": "r²SCAN+rVV10 supercell at one k-point, searched from several starting structures in PBEsol, corrected for its size, and set against HSE06's band edges", "program": "VASP 6.6.1, with our DFT code for the band edges and the permittivity, and pydefect 0.10.1 for the correction", "known_error": "Seven anion vacancies' levels were 0.6 eV from measured ones on average; formation energies were 0.5 eV off for Schottky and Frenkel pairs, nearly all in halides, and a like calculation of neutral oxygen vacancies was 0.8 eV off."}, "notes": ["The remaining notes are on the crystal's structure and ground state.", "The ground state's two gaps alone don't show whether spin–orbit coupling has inverted the bands.", "r²SCAN+rVV10 puts Cu's and Ag's filled d levels too high, so such a compound's gap is typically 0.6 to 1.1 eV too narrow, and can close."], "caution": "Some of these results are doubtful; see the notes after them.", "values": {"host_band_gap_eV": 0.55, "stable_charges": [0], "further_charges_may_be_stable": true, "transition_levels": [], "formation_energy_with_fermi_level_at_valence_band_top_eV": {"0": 1.32}, "formation_energy_with_fermi_level_in_mid_gap_eV": 1.32, "growth_for_these_energies": {"favours_the_defect": "most", "chemical_potentials_from_elements_at_0_K_eV": {"Te": 0.0}, "in_equilibrium_with": ["the phases into which the crystal would decompose, in its place", "elemental Te"]}}, "structure": {"cell": {"a": 8.739, "b": 8.94, "c": 7.628, "beta": 124.69}, "sites": [["Ag", "4b", 0, 0.219, 0], ["Hg", "2a", 0.5279, 0, 0.4713], ["Sn", "2a", 0.0243, 0, 0.4622], ["Te", "2a", 0.6351, 0, 0.1879], ["Te", "4b", 0.1214, 0.2446, 0.7298], ["S", "2a", 0.1451, 0, 0.2423]], "relaxed_in": "r²SCAN+rVV10", "starting_structure": "a calculated one from the Open Quantum Materials Database"}, "ground_state": {"method": "r²SCAN+rVV10", "program": "our DFT code", "energy_above_hull_meV_per_atom": 46, "magnetic_order": "none"}, "notes_on_the_results": {"notes": ["Charges from +2 to 0 were calculated, in a supercell of 48 atoms whose images lie 11.8 Å apart. There, at one mean-value k-point, away from Γ, VASP relaxed seven defect structures with PBEsol, and then, with r²SCAN+rVV10, the best at each charge that the defect held. A relaxation stops, often at its first step in the second functional, once it is predicted to gain under 4 meV more in the first or 8 meV in the second, and that gain is counted. One that runs out of steps may have up to 50 meV left. The size correction (after Kumagai and Oba) uses a static permittivity of 12.9 to 16.4 by axis, from our DFT code's perturbation theory with r²SCAN. That functional gives this crystal a direct gap of only 0.28 eV, so the permittivity is a rough one, from a coarse k-mesh that avoids the points of high symmetry. Of two sites it is on the one that is lowest at a charge of +2, by 0.07 eV in PBEsol. Its other charges were started only there, and on another site its levels may differ.", "Aligned by the mean electrostatic potential, HSE06's valence-band top lies 0.27 eV below r²SCAN+rVV10's, and its conduction-band bottom 0.07 eV above r²SCAN+rVV10's, whose gap is 0.21 eV with the supercell's settings. These values leave out spin–orbit coupling, which narrows the ground state's gap by 0.10 eV. Unless it is said below, a deep level stays put while those edges move, so its depth changes by that edge's shift.", "The defect is neutral at every Fermi level, with no level in the gap.", "At a charge of 0, its 2 nearest Ag (at first 2.80 Å away) move about 0.65 Å outwards, its nearest Hg (at first 2.80 Å away) moves about 0.85 Å outwards, and its nearest Sn (at first 2.80 Å away) moves about 0.6 Å inwards.", "These energies put the crystal 46 meV per atom above its competing phases of other formulas, so it is taken as level with them, which narrows the chemical potentials' range or fixes them.", "No run was made at a negative charge, since the search stops where PBEsol shows no level of the defect's own for more electrons, so such a state isn't ruled out."]}, "run_times": {"this_property": ["Our DFT code, r²SCAN single point, 2 runs (8 atoms): 10 s (36 k-points) and 34 s (144 k-points) on 4 vCPUs (Intel Xeon).", "Our DFT code, r²SCAN single point with band energies (8 atoms, 100 k-points, bands at 147 k-points): 38 s on 16 vCPUs (Intel Xeon).", "Our DFT code, r²SCAN single point with band energies, 3 runs (8 atoms, 100 k-points): from 17 s (bands at 15 k-points) to 20 s (bands at 20 k-points) on 4 vCPUs, summing to 56 s.", "Our DFT code, HSE06 single point with band energies, 2 runs (8 atoms, 75 k-points): 3.3 min (bands at 5 k-points) and 3.8 min (bands at 4 k-points) on 16 vCPUs (AMD EPYC).", "Our DFT code, HSE06 single point (8 atoms, 75 k-points): 2.4 min on 16 vCPUs (AMD EPYC).", "Our DFT code, r²SCAN single point with band energies (8 atoms, 75 k-points, bands at 4 k-points): 21 s on 4 vCPUs (AMD EPYC).", "Our DFT code, r²SCAN DFPT permittivity and Born charges with their ground state (8 atoms, 32 k-points): 2.2 min on 16 vCPUs (AMD EPYC).", "Our DFT code, r²SCAN DFPT Γ-point phonons with their ground state (8 atoms, 32 k-points): 12 min on 16 vCPUs (AMD EPYC).", "pydefect, finite-size charge corrections, 4 runs: 2 to 3 s each on 4 vCPUs (AMD EPYC), summing to 10 s.", "Its runs, timed or not, include those on the perfect crystal, and any on an element, but not those behind its hull of competing phases."]}}